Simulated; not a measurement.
{"formula": "MgRh4", "space_group": "I4/m", "property": "orbital make-up of the electronic states", "method": {"name": "r²SCAN, with Löwdin's projections of the states", "program": "our DFT code", "known_error": "In our tests on 61 crystals, our DFT code and VASP agreed within 0.05 eV on a centre and 1 point on a share nine times in ten, but another choice of orbitals often changes a share by 10 to 60% of itself, and typically moves a centre by 0.1 eV, or by 0.3 for an early metal's d and 0.7 for a metal's p."}, "notes": ["Our DFT code projects the states on free atoms' orbitals, made orthogonal by Löwdin's method, and our own script averages over energy, so counts and shares are approximate.", "A shell's centre is the mean energy of the middle 80% of its filled states, over all its element's atoms, and its marks are the means around their 10% and 90% points. Its count includes its share of the bonds, so a formally empty shell has one too.", "Energies are from the Fermi level, and states are counted down to −12 eV. A shell may have gaps between its marks, so its centre is a mean and needn't be a level. Weight in a distant band can pull a mark far out, and the centre too.", "Densities of states are of both spins, and are converged to about 5%, except beside narrow peaks and in dips. Those at the Fermi level are averaged over about 0.1 eV, so beside a steep edge they take in its tail.", "The rest of the states lies in shells that aren't named, such as most elements' outer s, or in no orbital, as between the atoms. Most metals' empty p shells aren't projected on, so their neighbours' counts and shares take in part of that weight."], "structure": {"cell": {"a": 6.07, "c": 3.832}, "sites": [["Mg", "2a", 0, 0, 0], ["Rh", "8h", 0.1933, 0.4003, 0]], "relaxed_in": "r²SCAN", "starting_structure": "a calculated one from the Alexandria database"}, "values": {"filled_shells": {"Rh 4d": {"electrons_per_atom": 8.3, "centre_eV": -2.76, "lower_mark_eV": -4.9, "upper_mark_eV": -0.6}}, "states_at_the_fermi_level_per_eV_per_atom": 0.93, "mean_states_per_eV_per_atom_in_ranges_from_the_fermi_level": {"−1.5 to 0 eV": 1.25, "−0.3 to 0 eV": 0.86, "0 to 0.3 eV": 1.08, "0 to 1.5 eV": 0.75}, "shares_at_the_fermi_level_percent": {"Rh 4d": 91, "the rest": 9}, "states_at_the_fermi_level_per_eV_per_atom_of_its_element": {"Rh 4d": 1.06}}, "ground_state": {"method": "r²SCAN", "program": "our DFT code", "energy_above_hull_meV_per_atom": 50, "magnetic_order": "none"}, "notes_on_the_results": {"notes": ["Within 1.5 eV of the Fermi level the density of states, per eV and atom and averaged over about 0.1 eV, is highest (1.57) at −0.95 eV. Within 1.5 eV of the Fermi level it is lowest (0.33) at +1.15 eV."]}, "run_times": {"this_property": ["Our DFT code, r²SCAN single point with density of states (5 atoms, 11×11×11 k-mesh, 20×20×20 k-mesh for the density of states): 24 s on 16 vCPUs (AMD EPYC)."]}}